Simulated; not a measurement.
{"formula": "Co2SiO4", "space_group": "Pnma", "property": "the elastic constants, and the bulk, shear and Young's moduli", "method": {"name": "small strains, starting from the crystal as relaxed in PBE+U (U = 3.32 eV on Co)", "program": "our DFT code", "run_in": "PBE+U", "as_run": ["Our DFT code strained the relaxed crystal, in PBE+U."], "in_general": "The cell is strained slightly along each independent direction, its atoms are relaxed, and the elastic constants are read from the stresses, in the ground state's own method and magnetic order. The moduli are Hill's means for a dense polycrystal at 0 K. They say how a perfect crystal gives at first, and nothing of when it yields or breaks. Our DFT code, VASP or ABINIT gives the forces and stresses, and our own scripts fit the constants to them. Outside our DFT code they also relax the atoms, and they correct VASP's stress for its cutoff."}, "notes": ["Our DFT code strained the relaxed crystal, in PBE+U."], "structure": {"cell": {"a": 10.436, "b": 6.087, "c": 4.843}, "sites": [["Co", "4a", 0, 0, 0], ["Co", "4c", 0.2202, 0.25, 0.491], ["Si", "4c", 0.4043, 0.25, 0.9271], ["O", "4c", 0.0503, 0.25, 0.7161], ["O", "4c", 0.4076, 0.25, 0.2653], ["O", "8d", 0.1644, 0.5342, 0.2807]], "relaxed_in": "PBE+U (U = 3.32 eV on Co)", "starting_structure": "a measured one from the Crystallography Open Database"}, "values": {"bulk_modulus_in_GPa": 129, "shear_modulus_in_GPa": 51, "Young's_modulus_in_GPa": 136}, "notes_on_the_results": {"notes": ["Elastic constants in GPa (atoms relaxed under strains of about 1%, x along a and y in the plane of a and b): C₁₁ = 173, C₁₂ = 88.2, C₁₃ = 85.0, C₂₂ = 211, C₂₃ = 88.8, C₃₃ = 266, C₄₄ = 49.6, C₅₅ = 54.4, C₆₆ = 33.0.", "A polycrystal, by Hill's mean: bulk modulus 129 GPa, shear modulus 51.2 GPa, Young's modulus 136 GPa, Poisson's ratio 0.32."]}, "run_times": {"this_calculation": ["Our DFT code, PBE+U relaxation in a fixed cell for the elastic constants, 7 runs (28 atoms, 72 k-points, spin-polarised): from 65 s (5 steps) to 5.6 min (6 steps) on 16 vCPUs, summing to 25 min."]}}